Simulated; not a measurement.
{"what": "The passage of one Si atom through monolayer h-BN with a Stone–Wales defect.", "series": ["Non-metal atoms through monolayer h-BN with a Stone–Wales defect (the atom changes)", "Si atoms through openings in monolayer h-BN (the opening changes)", "Si atoms through sheets with a Stone–Wales defect (the sheet changes)"], "method": "Plane-wave PAW DFT in VASP 6.6.1, with Gaussian smearing of 0.01 eV, and a correction of the energy for the cell's dipole. Structures, and every value that names no other method, are from r²SCAN+rVV10 on Γ alone, at its own lattice constant. Structures, paths and vibrations are on quicker settings (450 eV, coarser grids and softer datasets), and the values under energies are single points at 500 eV. At each minimum and top the next lower total moment was tried too. So was the next higher, if the free guest and the empty sheet have that much, if moments were opposed, or if the gap for turning a spin was under 1.2 eV. Where a low-lying state had two or more unpaired electrons on separate atoms, one start with those opposed was tried as well. The periodic cell is neutral, with one guest, and the sheet free-standing, with no substrate or field. Spin is collinear, with no spin–orbit coupling. Energies are static, with no zero-point or thermal terms, except where they say so.", "search": "The learned potential PET-MAD-S 1.6 proposed the structures: it dropped the atom on up to ten spots of each face (or of one, where they're alike) and put it at 16 random places in the sheet, all within 2.5 Å of the defect's middle, and relaxed 10 ways through, of which 1 had its minima relaxed in DFT. The minima and tops given here were then relaxed in r²SCAN+rVV10, with every atom free and the cell fixed, by our own optimiser. A hop's images were roughly relaxed across it, each with a spring to its proposed place, and its saddle was then converged with no spring. A saddle's order was tested only in the guest's own vibrations. The atom was also dropped into the widest channel in r²SCAN+rVV10 itself, and straight over the potential's best landing if that lay within the sheet and no other drop had reached it. The path is the lowest over all those hops, which may be joined through copies by symmetry. Hops that looked far lower than the highest weren't climbed. No path was tried on which the atom stays behind in place of one of the sheet's, or carries one away, so a lower route may exist.", "lab_check": "This kind missed its only measured barrier: r²SCAN+rVV10 gives 4.2 eV for H through flat graphene, four times the 1.0 eV that one lab infers for it (Sun et al., arXiv:1912.09220), perhaps of another process. H's binding to graphene is within 3% of a value inferred from its lifetime on graphite, and Si's bond in graphene's vacancy within 4% of its imaged length. Six of seven observed sites or moments are right. The exception is H on h-BN, which is seen on B in a thin film, and here rests unbonded. Nothing is checked for the chalcogenides, or for a barrier at a defect.", "known_errors": "The search can miss a lower path or minimum. Two random cases that were searched again, harder and from another seed, gave the same within 1 meV, which is too few to say how often. The cell's size is still untested for atoms. The other functionals are at the main one's lattice constant, so part of their spread is strain. In graphene and h-BN, RPBE gains about 0.8 eV for each Å by which the sheet's bonds lengthen in all, which can be most of a low barrier, and rev-vdW-DF2 a third of that. ", "definitions": "A minimum counts if the guest has pulled none of the sheet's atoms from its place and lies within 3.3 Å of the defect's axis, or else only where no other was found. A landing is the lowest such one that an atom dropped from that side relaxed into, which can lie within the sheet, or any lower one on the paths at over 0.5 Å from the middle on that side, if the way from there has the same top. A barrier is the path's top over that landing, so it leaves out the energy to get away again afterwards. The binding energy is the free atom's and the empty sheet's, less that of the deepest minimum that counts, which needn't lie on the path. A height is over the sheet's middle plane, as that lies about the atom. ", "empty_sheet": {"cell": "B36N36", "lattice_constant_A": 2.498, "faces_are_alike": false, "widest_straight_channel_radius_to_the_nuclei_A": 1.51, "buckling_A": 1.7, "cell_moment_muB": 0, "gap_between_the_cells_levels_at_Γ_eV": {"r²SCAN+rVV10": 3.95, "HSE06+D3(BJ)": 4.72}, "about": "It was relaxed from the lowest form that an earlier search, in our DFT code, had found from starts near the plain cut. One whose atoms have hopped to other sites could be lower.", "largest_move_as_the_opening_relaxed_A": 0.92}, "free_atom_moment_muB": {"r²SCAN+rVV10": 2.0, "HSE06+D3(BJ)": 2.0, "rev-vdW-DF2": 2.0, "RPBE+D3(0)": 2.0}, "outcome": "In the atom's deepest minimum the rotated bond has turned back, so the defect is gone, which gains the sheet alone 7.1 eV in r²SCAN+rVV10. The lowest path that was found goes by way of that healed sheet, so its top is no barrier for passing through the defect, and neither that nor a binding energy is given.", "path": {"about": "From above to below, in r²SCAN+rVV10 on the quicker settings. Energies count from the landing from above, and the images' include the smearing's entropy. Images are only roughly relaxed, on springs, and can lie a few per cent over a saddle. Of two humps in a hop that mirror each other only one was climbed.", "steps": [{"minimum_eV": 0.0, "height_A": 2.28, "nearest_neighbours_A": {"N": [2.17]}}, {"hop": "not climbed, as it looked far lower than the highest"}, {"minimum_eV": 2.6, "height_A": 0.0, "nearest_neighbours_A": {"N": [1.7, 1.7, 1.7], "B": [2.06]}}, {"hop": "it gave no reliable top, but its images lie well under the highest hop's", "highest_image_eV": 5.22}, {"minimum_eV": 3.25, "height_A": -1.59, "nearest_neighbours_A": {"N": [1.77, 1.77]}}, {"hop": "not climbed, as it looked far lower than the highest"}, {"minimum_eV": 0.83, "height_A": -2.02, "nearest_neighbours_A": {"B": [2.01]}}, {"hop": "not climbed, as it looked far lower than the highest"}, {"minimum_eV": 3.13, "height_A": -1.76, "nearest_neighbours_A": {"N": [1.75, 1.76]}}, {"hop": "it gave no reliable top, but its images lie well under the highest hop's", "highest_image_eV": 6.16}, {"minimum_eV": 6.16, "height_A": -2.22, "nearest_neighbours_A": {"B": [1.97, 2.03]}}, {"hop": "climbed", "top_eV": 7.15, "images_height_A": [-2.22, -2.13, -2.03, -2.17, -2.24, -2.23, -2.36, -2.31, -2.31], "images_eV": [6.16, 6.22, 6.28, 6.21, 6.18, 6.58, 7.15, 6.82, 6.69], "images_cell_moment_muB": [0.0, 0.0, 0.0, 0.0, 0.0, 0.0, 2.0, 2.0, 2.0], "its_dips_relaxed": [{"minimum_eV": 6.16, "height_A": -2.22, "nearest_neighbours_A": {"B": [1.97, 2.03]}}]}, {"minimum_eV": 6.69, "height_A": -2.31, "nearest_neighbours_A": {"N": [2.03], "B": [2.29]}}, {"hop": "it gave no reliable top"}, {"minimum_eV": 0.0, "height_A": -2.28, "nearest_neighbours_A": {"N": [2.17]}}], "crosses_this_far_from_the_axis_A": 0.7}, "structures": {"about": "Cartesian positions in Å, from r²SCAN+rVV10, of the guest and then of 24 of the sheet's atoms about its way.", "cell": [[14.99, 0.0, 0.0], [-7.495, 12.982, 0.0], [0.0, 0.0, 14.0]], "empty": ["B -0.38 -0.44 -0.42", "N 0.29 0.62 0.12", "B -1.72 2.44 0.19", "N -0.36 1.89 0.39", "N -1.79 3.92 0.30", "B 0.43 -1.91 -0.62", "N 1.75 -2.51 -0.37", "B 1.76 0.65 0.35", "N 2.94 -0.26 0.14", "B 0.74 2.72 0.74", "N 1.97 1.98 0.81", "N 0.67 4.13 0.79", "B 2.96 -1.72 -0.10", "N -4.33 -0.40 -0.34", "B -3.17 -4.06 -0.47", "B -4.40 -1.85 -0.43", "N -3.21 -2.63 -0.65", "B -3.01 0.27 -0.34", "N -1.82 -0.55 -0.61", "B -4.26 2.45 -0.03", "N -2.97 1.72 -0.07", "B -0.67 -4.13 -0.66", "B -1.95 -1.98 -0.77", "N -0.71 -2.73 -0.89"]}, "run_times": ["r²SCAN+rVV10 relaxations of the perfect sheet's unit in VASP, at eight lattice constants (2 atoms): 412 s on 8 vCPUs (AMD EPYC).", "r²SCAN+rVV10 relaxation in VASP, with any trials of other spin states, 18 runs (72 to 73 atoms): 257 to 16,834 s each on 16 vCPUs (AMD EPYC, Intel Xeon).", "a search for resting places and paths, by the learned potential PET-MAD-S 1.6 (73 atoms): 1,186 s on 8 vCPUs (Intel Xeon).", "r²SCAN+rVV10 relaxation of one image across its path, in VASP, 114 runs (73 atoms): 419 to 5,841 s each on 16 vCPUs (AMD EPYC, Intel Xeon).", "r²SCAN+rVV10 search for the lowest crossing of two spin states, in VASP, 6 runs (73 atoms): 3,650 to 18,280 s each on 16 vCPUs (AMD EPYC, Intel Xeon).", "r²SCAN+rVV10 search for a saddle in VASP, with the guest's vibrations and any trials of other spin states there, 4 runs (73 atoms): 4,965 to 10,769 s each on 16 vCPUs (AMD EPYC).", "r²SCAN+rVV10 search for a saddle in VASP, which didn't settle, 7 runs (73 atoms): 2,367 to 20,084 s each on 16 vCPUs (AMD EPYC, Intel Xeon).", "single points in VASP, with any trials of other spin states, by r²SCAN+rVV10, rev-vdW-DF2, RPBE+D3(0), 2 runs (72 to 73 atoms): 386 to 2,499 s each on 16 vCPUs (AMD EPYC, Intel Xeon).", "single points in VASP, with any trials of other spin states, by r²SCAN+rVV10, HSE06+D3(BJ), 2 runs (72 to 73 atoms): 375 to 1,297 s each on 32 vCPUs (AMD EPYC).", "single points in VASP, with any trials of other spin states, by r²SCAN+rVV10, rev-vdW-DF2, RPBE+D3(0) (1 atoms): 586 s on 8 vCPUs (AMD EPYC).", "single points in VASP, with any trials of other spin states, by r²SCAN+rVV10, HSE06+D3(BJ) (1 atoms): 366 s on 8 vCPUs (AMD EPYC).", "single points in VASP, with any trials of other spin states, by r²SCAN+rVV10 (1 atoms): 328 s on 8 vCPUs (AMD EPYC)."]}